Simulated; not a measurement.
{"formula": "ZrPd12Sn3", "space_group": "P4/mmm", "property": "Mössbauer parameters", "of": {"nucleus": "119Sn"}, "method": {"name": "r²SCAN", "program": "dft", "known_error": "In our tests its isomer shifts missed 27 measured ones by 0.12 mm/s on average, and its splittings were typically a quarter off, and too large for tin(II)."}, "notes": ["The parameters are for atoms at rest. Velocities are for the γ ray of 23.87 keV. The splitting has the sign of eQVzz, for the excited level's tabulated quadrupole moment Q of −132 mb (Stone, IAEA, INDC(NDS)-0833, 2021). A site's number counts its element's sites in the structure's order.", "The isomer shift is against CaSnO₃ or SnO₂, from the density at the nucleus by a straight line that is fitted to the measured shifts of 27 sites. How well it ranks similar crystals hasn't been tested.", "Spin–orbit coupling is left out, which can move the gradients at and beside Sn. In our tests it moved some heavy elements' by next to nothing, and Bi's in Bi₂Se₃ by over half."], "structure": {"cell": {"a": 4.004, "c": 15.985}, "sites": [["Zr", "1a", 0, 0, 0], ["Pd", "1c", 0.5, 0.5, 0], ["Pd", "1d", 0.5, 0.5, 0.5], ["Pd", "2h", 0.5, 0.5, 0.2494], ["Pd", "4i", 0, 0.5, 0.1235], ["Pd", "4i", 0, 0.5, 0.3748], ["Sn", "1b", 0, 0, 0.5], ["Sn", "2g", 0, 0, 0.2513]], "relaxed_in": "r²SCAN", "starting_structure": "a calculated one from the Alexandria database"}, "values": {"sites": {"Sn1": {"isomer_shift_mm_per_s": 1.7, "quadrupole_splitting_mm_per_s": -0.01, "Vzz_1e21_V_per_m2": 0.13, "asymmetry": 0, "Vzz_axis": "along c"}, "Sn2": {"isomer_shift_mm_per_s": 1.71, "quadrupole_splitting_mm_per_s": -0.03, "Vzz_1e21_V_per_m2": 0.33, "asymmetry": 0, "Vzz_axis": "along c"}}, "mean_isomer_shift_mm_per_s": 1.71}, "ground_state": {"method": "r²SCAN", "program": "dft", "energy_above_hull_meV_per_atom": 0, "magnetic_order": "none"}, "notes_on_the_results": {"notes": ["By Löwdin's projections, Sn1's valence shell holds 1.43 s and 2.48 p electrons, of which the p orbital along the axis of Vzz holds 0.83 electrons, and the two across it 0.83 each on average; Sn2's valence shell holds 1.43 s and 2.50 p electrons, of which the p orbital along the axis of Vzz holds 0.84 electrons, and the two across it 0.83 each on average. These counts move charge from anions to cations, so they compare only between sites with like neighbours, and to about 0.03 electron. In our tests an imbalance of under 0.2 electron followed the gradient poorly. In a few test crystals an s electron was worth about +3.6 mm/s of shift, and a p electron −0.4."]}, "run_times": {"this_property": ["r²SCAN single point with electric field gradients (16 atoms, 726 k-points): 26 s on 16 vCPUs (Intel Xeon).", "r²SCAN single point with electric field gradients (16 atoms, 324 k-points): 24 s on 4 vCPUs (AMD EPYC).", "r²SCAN single point (16 atoms, 864 k-points): 17 s on 16 vCPUs (AMD EPYC).", "Together these used 13 vCPU-minutes."]}}